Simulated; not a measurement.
{"formula": "CoCu", "space_group": "P-3m1", "property": "relaxed structure and formation energy", "method": {"name": "r²SCAN", "program": "dft", "known_error": "On magnetic metals in our tests, it missed measured formation enthalpies by 0.08 eV per atom and volumes by 2% on average. Its competing phases and elements may have used any of our builds. Put on one zero, their energies agreed within 0.13 meV per atom in nine of ten, but about one magnetic run in fifty ended in another state."}, "notes": ["A learned potential took the relaxation's first steps, and DFT finished it. No distortion of lower symmetry was looked for, except any that an order of spins or orbitals brings, so the crystal may be unstable against one.", "The hull is built from a list of measured and predicted phases of these elements, in the same method. Most of those were relaxed by a learned potential and then loosely by DFT, which in a few left the potential's cell as it was.", "In our tests the cohesive energies of 22 transition metals missed by 0.4 eV per atom on average, and a compound carries its elements' errors in proportion.", "The states at the Fermi level are averaged over about 0.1 eV.", "A label such as Co1 counts that element's sites, in the structure's order.", "The formation energy is relative to ferromagnetic fcc Co (lower in r²SCAN than its usual form) and fcc Cu.", "r²SCAN puts the magnetic metals Cr, Fe and Co too low in energy beside many of their compounds, so one that has been made can seem unstable, most of all where that element is among its competing phases. In our tests, the formation energies of CoSb, Co₂P, Zr₂Co, HfCo₂, FeGe, FeSi and Cr₃Si lay about 0.1 to 0.2 eV per atom above measured ones, but those of Pt's alloys with Cr or Fe (CrPt₃, FePt, FePt₃ and Fe₃Pt) lay about as far below.", "r²SCAN can give a metal moments that are too large, or that the real one lacks, and can choose the wrong order."], "caution": "Some of these results are doubtful; see the notes after them.", "structure": {"cell": {"a": 2.493, "c": 12.374}, "sites": [["Co", "1a", 0, 0, 0], ["Co", "2d", "1/3", "2/3", 0.1616], ["Cu", "1b", 0, 0, 0.5], ["Cu", "2d", "1/3", "2/3", 0.6688]], "relaxed_in": "r²SCAN", "before_relaxation": {"source": "a calculated one from the Open Quantum Materials Database", "space_group": "P-3m1", "cell": {"a": 2.512, "c": 12.387}, "sites": [["Co", "1a", 0, 0, 0], ["Co", "2d", "1/3", "2/3", 0.1602], ["Cu", "1b", 0, 0, 0.5], ["Cu", "2d", "1/3", "2/3", 0.6703]]}}, "values": {"formation_energy_eV_per_atom": 0.052, "energy_above_hull_meV_per_atom": 52, "cohesive_energy_eV_per_atom": 4.26, "band_gap_eV": 0.0, "states_at_fermi_level_per_eV_per_atom": 0.59, "unenhanced_sommerfeld_coefficient_mJ_per_K2_per_mol_of_atoms": 1.39, "density_g_per_cm3": 9.16, "volume_Å3_per_atom": 11.1, "magnetic_order": "antiferromagnetic", "kind_of_order_is_decided_in_this_method": false, "net_moment_μB_per_formula_unit": 0.0, "dimensions_of_bonding": 3, "is_polar": false, "nearest_neighbours_Å": {"Co–Co": 2.46, "Cu–Cu": 2.49}, "neighbours": {"Co1": "12 Co (6 at 2.46 and 6 at 2.49 Å) [cuboctahedron]", "Co2": "9 Co (3 at 2.46 and 6 at 2.49 Å) and 3 Cu at 2.54 Å [cuboctahedron]", "Cu1": "12 Cu (6 at 2.49 and 6 at 2.54 Å) [cuboctahedron]", "Cu2": "9 Cu (6 at 2.49 and 3 at 2.54 Å) and 3 Co at 2.54 Å [cuboctahedron]"}, "lowest_mixture_of_other_formulas": [{"formula": "Co", "share_of_atoms": 0.5}, {"formula": "Cu", "share_of_atoms": 0.5}], "energy_above_that_mixture_meV_per_atom": 52}, "notes_on_the_results": {"notes": ["Another structure of this formula, one from OQMD in space group P3m1, lies 10 meV per atom below the crystal. That structure has a formation energy of 0.042 eV per atom and 11.1 Å³ per atom, and is listed with 8 atoms in its primitive cell. On its own mesh of k-points, that structure's gap is zero in r²SCAN.", "The magnetic order is undecided, since the lowest states are too close to rank with confidence."]}, "run_times": {"relaxation_and_ground_state": ["The learned potential PET-OMat, first guess at the structure, which DFT may not use (6 atoms): 12 s on 4 vCPUs (AMD EPYC).", "r²SCAN single point, 10 runs: from 11 s (6 atoms, 162 k-points, spin-polarised) to 37 s (6 atoms, 1,600 k-points, spin-polarised) on 4 vCPUs (Intel Xeon), summing to 3.8 min.", "r²SCAN single point, 7 runs (spin-polarised): from 12 s to 96 s (both of those: 12 atoms, 512 k-points, light settings) on 16 vCPUs, summing to 5.8 min.", "r²SCAN relaxation, 4 runs (spin-polarised): from 10 s (6 atoms, 576 k-points, 5 steps) to 40 s (12 atoms, 280 k-points, 8 steps) on 16 vCPUs, summing to 87 s.", "r²SCAN single point with band energies (12 atoms, 800 k-points, bands at 185 k-points, spin-polarised): 46 s on 16 vCPUs (Intel Xeon).", "Together these used 2.4 vCPU-hours."]}}